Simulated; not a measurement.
{"formula": "BaSi4O9", "space_group": "P-6c2", "property": "point defect", "of": {"defect": "N on O's site", "site": ["O", "6k", 0.4024, 0.2567, 0.25]}, "method": {"name": "HSE06 supercell at one k-point, with the atoms relaxed from where r²SCAN left them after a search in PBEsol, and corrected for its size, with r²SCAN's changes of energy in a larger supercell of 224 atoms", "program": "VASP 6.6.1, with our DFT code for the band gap and the permittivities, and pydefect 0.10.1 for the correction", "known_error": "Only two deep acceptors' levels were checked, which were 0.06 and 0.13 eV deeper than measured; those tests had no larger supercell and no relaxation in the hybrid."}, "notes": ["Only the nearest neighbours are listed, so longer bonds may be left out. An element's sites are numbered in the order in which the structure lists them.", "The remaining notes are on the crystal's structure and ground state.", "The gap in r²SCAN is typically 20 to 30% too narrow, by our tests."], "caution": "Some of these results are doubtful; see the notes after them.", "structure": {"cell": {"a": 6.511, "c": 9.376}, "sites": [["Ba", "2a", 0, 0, 0], ["Si", "2c", "1/3", "2/3", 0], ["Si", "6k", 0.4544, 0.0328, 0.25], ["O", "6k", 0.4024, 0.2567, 0.25], ["O", "12l", 0.1102, 0.4395, 0.107]], "relaxed_in": "r²SCAN", "starting_structure": "a calculated one from the Materials Project"}, "values": {"host_band_gap_eV": 6.19, "stable_charges": [1, 0, -1], "transition_levels": [{"charges": "+1/0", "above_valence_band_eV": 0.46, "below_conduction_band_eV": 5.72}, {"charges": "0/-1", "above_valence_band_eV": 1.99, "below_conduction_band_eV": 4.19}], "capture_of_a_carrier": {"charge_before": 0, "captures": "electron", "zero_phonon_line_eV": 4.19, "relaxation_energy_eV": 1.45, "mean_phonon_energy_meV": 88, "huang_rhys_factor": 16.5, "classical_barrier_to_nonradiative_capture_eV": 1.3, "emission_peak_if_radiative_eV": 2.75, "emission_width_at_300_K_eV": 0.87}}, "ground_state": {"method": "r²SCAN", "program": "our DFT code", "energy_above_hull_meV_per_atom": 9, "magnetic_order": "none"}, "notes_on_the_results": {"notes": ["Charges from +1 to −1 were calculated, in a supercell of 84 atoms whose images lie 11.3 Å apart. There, at one mean-value k-point, away from Γ, VASP relaxed 43 defect structures with PBEsol, and then, with r²SCAN, the best at each charge that the defect held. A relaxation stops, often at its first step in the second functional, once it is predicted to gain under 4 meV more in the first or 8 meV in the second, and that gain is counted. One that runs out of steps may have up to 50 meV left. The size correction (after Kumagai and Oba) uses a static permittivity of 7.6 to 8.3 by axis. Each of two sites of O had its own search through the charges. The numbers here are for the site O1, on which the defect costs least in r²SCAN, to within 0.05 eV, at a charge of 0.", "VASP then relaxed the perfect cell and three of the defect's structures in HSE06, on the same lattice. The perfect cell's atoms moved by up to 0.01 Å, which gained 0.01 eV, and the defect's structures were given the same moves beforehand. The valence-band top is the perfect cell's highest level, moved by r²SCAN's step from its k-point to the true top, and the gap of 6.2 eV is HSE06's by our DFT code.", "With r²SCAN, VASP also relaxed the states that are stable or nearly so in a larger supercell, of 224 atoms whose images lie 14.7 Å apart, and corrected them likewise. That changed their energies by +0.08 eV at +1, 0.00 eV at 0 and +0.02 eV at −1. HSE06 wasn't run in that cell, and its energies at those charges are given the same changes.", "As the Fermi level rises through the gap, the defect's charge goes from +1 to 0, then −1. (+1/0) lies 0.46 eV above the valence-band top and 5.72 eV below the conduction-band bottom. (0/−1) lies 1.99 eV above the valence-band top and 4.19 eV below the conduction-band bottom.", "Counting from the valence-band top, the study from r²SCAN's energies, in the same gap, has (+1/0) at 0.31 eV; (0/−1) at 2.11 eV.", "At a charge of −1, it has 2 Si at 1.65 Å, where O had 2 Si at 1.65 Å. At a charge of 0, with one unpaired electron and 77% of the atoms' spin on one N, it has 2 Si at 1.73 Å, where O had 2 Si at 1.65 Å. At a charge of +1, it has 1 O at 1.60 Å and 2 Si at 1.71 to 1.75 Å, where O had 2 Si at 1.65 Å, and one O atom has moved 1.2 Å towards the defect's site.", "The defect's own relaxation in HSE06 gained 0.04 eV at +1, 0.01 eV at 0 and 0.00 eV at −1.", "At a charge of 0 the defect can capture an electron from the conduction-band bottom, which frees 4.19 eV. The atoms then move, by 3.5 amu^½ Å in mass-weighted distance, and give 1.45 eV to phonons, so the emission peaks at 2.75 eV. Of that relaxation, 0.51 eV is the correction for the cell's size, mostly for the ions' polarisation beyond it. The motion and its forces are only those within the cell. By the forces that set off that motion, the phonons' mean energy is 88 meV, and so the Huang–Rhys factor is 16. That makes the band 0.84 eV wide at half its height in the cold, and 0.87 eV at 300 K. The two states' parabolas cross 1.3 eV up, which is the classical barrier to capture without light. Any error in HSE06's gap passes into these energies. Stiff modes rule the phonons' mean energy, so the Huang–Rhys factor is a lower bound. In our one test, HSE06 put the emission of C in GaN 0.6 eV too low.", "The levels on the other site are only for information, and are from r²SCAN's energies in the first supercell, counted from HSE06's valence-band top. On O2 it costs 1.07 eV more in mid-gap, and has (+2/+1) at 0.71 eV; (+1/0) at 0.96 eV; (0/−1) at 3.10 eV.", "In the study in r²SCAN, the last hole at a charge of +1 is bound hardly more deeply, if at all, than one that traps itself in the perfect crystal, which gains 0.69 eV with its self-interaction avoided. So it may belong or pass to the host, and that charge may not be stable. HSE06 often makes so wide a gap too narrow, by a few tenths of an eV or, in the widest, by over 2 eV, so levels may lie further from one edge or both than is given, and one just inside the true gap may be missed."]}, "run_times": {"this_property": ["Our DFT code, r²SCAN single point (28 atoms, 48 k-points): 16 s on 4 vCPUs (Intel Xeon 6975P-C).", "Our DFT code, HSE06 single point with band energies (28 atoms, 18 k-points, bands at 2 k-points): 70 s on 16 vCPUs (AMD EPYC).", "Our DFT code, r²SCAN single point with band energies (28 atoms, 75 k-points, bands at 4 k-points): 17 s on 4 vCPUs (AMD EPYC).", "Our DFT code, r²SCAN DFPT Γ-point phonons, permittivity and Born charges with their ground state (28 atoms, 48 k-points, further k-points of its own for the field's response): 5 s on one H100 GPU.", "pydefect, finite-size charge corrections, 48 runs: 2 to 3 s each on 4 vCPUs, summing to 1.7 min.", "Its runs, timed or not, include those on the perfect crystal, and the semilocal search for the defect's structures."]}}